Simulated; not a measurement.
{"film": "amorphous In–Ga–Zn oxide (In:Ga:Zn = 1:4:1)", "defect": "one added H", "method": "Plane-wave PAW DFT in VASP 6.6.1, with the potentials In_d, Ga_d_GW, Zn, O and H, at 450 eV, in a periodic amorphous cell of about 72 metal atoms, made self-consistent at the one k-point (¼, ¼, ¼). Each run begins with a rough one in PBEsol, which in a charged cell gives a BRMIX warning, as it starts from neutral atoms. Every run is a single point at a structure that r²SCAN relaxed in our DFT code, in a cell that a learned potential had quenched. A defect's structure is a minimum from a search about one site. It needn't be the lowest there, nor its charge the stable one. The cell has one defect for about 100 O, and a uniform background cancels any charge. Its O are matched to the perfect film's by the least movement, which also names any vacant site, and a distance from the defect is from the nearest of that site and its H. r²SCAN and LAK are meta-GGAs, and HSE06 is a screened hybrid. A quadrupole coupling, as NMR sees it, is C_Q = eQV_zz/h, where V_zz is the largest principal value in size of the electric field gradient at the nucleus, with the atoms at rest and no spin. η is that tensor's asymmetry, from 0 to 1, and near 1 the sign of C_Q means little. Q is 2.85783 for ²H, −25.58 for ¹⁷O, 772 for ¹¹⁵In, 107 for ⁷¹Ga and 122 for ⁶⁷Zn, in mb (Pyykkö, Mol. Phys. 116, 1328, 2018), the last good to 8%. The cores are frozen, so their polarisation is left out. The atoms described are any H, any hydroxyl's O, the nearest metal to any H on metal and, where electrons are trapped, the nearby metal or pair of metals whose spheres gain most s electrons in r²SCAN. Beside an H, those must also match the metals that hold the electrons in our DFT code. If that leaves no O or no metal, the most changed one is added, which is that within 4 Å whose 1s level the defect moves most, up or down. In, Ga and Zn count as bonded to O within 2.65, 2.35 and 2.5 Å, and to H within 2.45, 2.2 and 2.25, and H to O within 1.3.", "film's_making": "The film is modelled by 8 cubic, periodic and stoichiometric cells of 174 atoms, with no surface and no hydrogen of their own. A learned potential cooled each from a melt, at 10 K/ps from 1,900 to 700 K, at no pressure. r²SCAN relaxed the cells to zero pressure, though a cube keeps a shear stress of about 1 GPa, and aged them: it put a vacancy (neutral, and +2) or a proton at each O, or a hydride beside each metal atom, relaxed, undid that and relaxed again, and kept any form that was over 0.04 eV lower with no O–O or metal–metal bond. A wider search can still find lower ones. A sputtered or ALD film isn't made so, and its structure may differ.", "known_errors": "Against PySCF's r²SCAN with all electrons in 11 small molecules, the gradients at In, Ga and Zn were on average 10 to 12% too small with the usual potentials, and 2 to 4% with semicore ones, which free the next s and p shells. With either they were about 4% too small at O, and 3% too large at H. In four cells of amorphous InGaZnO₄, semicore potentials raised In's by 10%, Ga's by 9% and Zn's by 4%. No value here is corrected for that. In five defects' cells with the usual potentials, a cutoff of 600 eV or four k-points moved an element's in r²SCAN by under 1% on average. No larger cell was tried, and no second code has repeated a film.", "lab_check": "Against seven measured couplings of Zn, Ga and O in crystalline oxides and hydroxides, r²SCAN's median miss was 20%, which misses our bar of 15%, LAK's 20% and HSE06's 18%. r²SCAN's were 20 to 26% too small at three Ga, 43% at the one Zn, and up to 17% too large at three O. With semicore potentials, which we tried afterwards, its median miss was 18%. We found none at In or H, or in a film.", "series": "Quadrupole couplings: added H atoms in amorphous In–Ga–Zn oxide (In:Ga:Zn = 1:4:1)", "cell": {"name": "cell 7, site 170", "atoms_with_no_defect": "In12 Ga48 Zn12 O102", "side_Å": 12.89, "film's_density_g/cm³": 5.53}, "charge": "−1", "hydrogen_is": "H on metal", "atoms_within_4_Å_of_the_defect_or_described_below,_by_their_numbers_in_this_cell,_xyz_in_Å": "H 174: 0.00 0.00 0.00; Ga 49: 0.11 -1.59 0.04; Zn 68: 0.45 1.59 -0.71; O 151: -1.60 1.71 -0.87; O 155: -0.18 2.27 1.26; O 101: -1.03 -1.96 -1.39; O 170: 1.42 -0.08 2.26; O 130: 1.83 -1.90 -0.59; O 148: 2.56 0.86 -0.43; Ga 22: -0.01 1.00 2.61; Ga 56: -2.09 1.73 0.88; O 79: -1.74 0.46 2.22; O 149: -0.23 -2.31 1.67; O 107: 0.88 1.06 -2.64; In 5: 2.11 -0.55 -2.19; Ga 27: 2.93 0.34 1.33; Zn 66: -2.95 -0.94 1.79; O 142: 1.30 3.44 -0.73; Zn 67: 1.17 -1.94 3.09; Zn 62: -2.62 -2.84 -0.78", "about_this_form": ["This form came from a search for H on metal, which usually isn't the lowest at this charge: in r²SCAN a hydroxyl beside a metal–metal bond is often lower.", "The film doesn't go back once this defect is undone, so its changes include a lasting rearrangement."], "nuclei": [{"nucleus": "²H of atom 174", "is": "an H on metal", "neighbours_(and_how_many_O_each_metal_has)": "Ga at 1.59 Å (3 O), Zn at 1.80 Å (5 O); nearest O at 2.50 and 2.60 Å", "C_Q_MHz": {"r²SCAN": 0.093, "LAK": 0.096, "HSE06": 0.096}, "η": {"r²SCAN": 0.13, "LAK": 0.13, "HSE06": 0.13}}, {"nucleus": "¹⁷O of atom 149", "is": "the most changed O within 4 Å", "neighbours_(and_how_many_O_each_metal_has)": "Ga at 1.82 Å (3 O), Ga at 1.86 Å (5 O), Zn at 2.02 Å (5 O)", "from_the_defect_Å": 2.86, "in_the_perfect_film": "Ga at 1.89 Å (4 O), Ga at 1.92 Å (5 O), Zn at 2.07 Å (4 O), Zn at 2.10 Å (5 O)", "moved_from_there_Å": 0.12, "in_the_perfect_film_in_r²SCAN": {"C_Q_MHz": 3.08, "η": 0.85}, "C_Q_MHz": {"r²SCAN": 5.15, "LAK": 4.87, "HSE06": 5.32}, "η": {"r²SCAN": 0.89, "LAK": 0.94, "HSE06": 0.9}}, {"nucleus": "⁷¹Ga of atom 49", "is": "the nearest metal to an H on metal", "neighbours": "O at 1.82, 1.86 and 1.87 Å; H at 1.59 Å; nearest metal Zn at 3.11 Å", "from_the_defect_Å": 1.59, "in_the_perfect_film": "O at 1.83, 1.84, 1.89 and 1.95 Å; nearest metal Ga at 2.77 Å", "moved_from_there_Å": 1.15, "in_the_perfect_film_in_r²SCAN": {"C_Q_MHz": 22.1, "η": 0.24}, "C_Q_MHz": {"r²SCAN": -12.4, "LAK": -12.5, "HSE06": -13.2}, "η": {"r²SCAN": 0.49, "LAK": 0.47, "HSE06": 0.43}}], "other_atoms_within_4_Å": {"columns": "the atom (and its neighbours), its distance from the defect in Å, C_Q in MHz in the perfect film in r²SCAN, the same here in r²SCAN, LAK and HSE06, and η here in r²SCAN", "rows": ["Zn 68 (5 O and 1 H, was 5 O) 1.80 21.9 11.1 11.4 11.2 0.31", "O 151 (Ga2Zn) 2.50 5.01 5.01 4.63 5.24 0.42", "O 155 (Ga3Zn) 2.60 -2.39 -2.44 -2.28 -2.59 0.83", "O 101 (Ga2Zn) 2.61 3.49 4.64 4.30 4.81 0.72", "O 170 (Ga2Zn) 2.67 6.28 6.35 6.00 6.46 0.76", "O 130 (In2Ga) 2.70 5.50 5.17 4.80 5.43 0.21", "O 148 (In2GaZn) 2.73 2.43 2.80 2.58 3.02 0.33", "Ga 22 (4 O) 2.79 16.1 17.3 17.3 17.9 0.22", "Ga 56 (5 O) 2.85 17.8 24.2 24.4 25.0 0.40", "O 79 (Ga2Zn) 2.86 4.25 4.32 3.98 4.50 0.43", "O 107 (InGaZn) 2.98 -4.94 -4.85 -4.54 -5.08 0.85", "In 5 (5 O) 3.09 -106 -130 129 -138 1.00", "Ga 27 (4 O) 3.24 14.5 12.8 12.8 13.3 0.91", "Zn 66 (4 O) 3.58 40.1 -22.7 -23.0 -23.7 0.43", "O 142 (In2GaZn) 3.75 -2.91 -2.56 -2.47 -2.69 0.82", "Zn 67 (5 O) 3.83 14.9 18.7 19.0 18.8 0.11", "Zn 62 (4 O) 3.94 14.8 26.8 27.3 27.5 0.08"]}, "run_times": ["r²SCAN ground state, with core levels and field gradients, in VASP, 2 runs (174 to 175 atoms): 818 to 881 s each on 16 vCPUs (AMD EPYC).", "LAK ground state, with core levels and field gradients, in VASP (175 atoms): 864 s on 16 vCPUs (Intel Xeon).", "HSE06 ground state, with core levels and field gradients, in VASP (175 atoms): 3,398 s on 16 vCPUs (AMD EPYC)."]}